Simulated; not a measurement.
{"formula": "ZrSiO4", "space_group": "I4_1/amd", "property": "the electronic and static permittivities, Born charges and optical vibrations at Γ", "method": {"name": "the dielectric response, starting from the crystal as relaxed in PBEsol", "program": "our DFT code", "run_in": "PBEsol", "as_run": ["Our DFT code calculated the response to a field and the vibrations at Γ by perturbation theory in PBEsol, for the relaxed crystal."], "by_quantity": ["birefringence: PBEsol, of the electrons alone, at long wavelengths; in size", "refractive index: PBEsol, of the electrons alone, at long wavelengths"], "in_general": "Perturbation theory gives the electronic permittivity and, except in most magnets, the Born charges. Where it can't take the ground state's functional, another stands in. Harmonic vibrations give the ions' part. Against measurements, r²SCAN's electronic permittivity was typically 5% off (HSE06's 2%), at worst 31% high or 66% low, and the top frequency 3%. Across 120 crystals, r²SCAN's static permittivity was typically 4% off below 20, and 21% above. Our DFT code gives the electrons' response and force constants. A repeat uses VASP. Our own scripts take slopes where runs give only forces or Berry phases, impose symmetry and sum rules, find the modes, and apply Gonze and Lee's formulas."}, "notes": ["Our DFT code calculated the response to a field and the vibrations at Γ by perturbation theory in PBEsol, for the relaxed crystal."], "structure": {"origin_choice": 2, "cell": {"a": 6.616, "c": 5.977}, "sites": [["Zr", "4a", 0, 0.75, 0.125], ["Si", "4b", 0, 0.25, 0.375], ["O", "16h", 0, 0.0656, 0.1941]], "relaxed_in": "PBEsol", "starting_structure": "a measured one from the Crystallography Open Database"}, "values": {"electronic_permittivity": 4.2, "static_permittivity": 12.8, "refractive_index": 2.048, "birefringence": 0.055, "lowest_optical_vibration_at_Γ_in_cm⁻¹": 129, "highest_vibration_at_Γ_without_the_longitudinal_shift_in_cm⁻¹": 993, "highest_vibration_at_Γ_with_the_longitudinal_shift_in_cm⁻¹": 1075}, "notes_on_the_results": {"notes": ["Electronic permittivity ε∞, with the ions held: 4.12 in the plane of a and b and 4.35 along c, with a mean of 4.20. Well below the gap and above the vibrations, the mean gives a refractive index of 2.048, and the birefringence is 0.055, with the higher index for a field along c.", "Born charges in e, as means over directions: Zr +5.16, Si +3.62 (principal values +3.22, +3.22 and +4.44), O −2.20 (principal values −3.26, −2.20 and −1.13).", "Static permittivity, with the ions free and the cell held: 13.1 in the plane of a and b and 12.3 along c, with a mean of 12.8. Of the 8.59 that the ions add to the mean, 4.31 comes from the vibration at 269 cm⁻¹ (kinetic energy 49% O and 45% Zr), 2.19 from that at 327 cm⁻¹ (56% O and 43% Zr) and 0.92 from that at 849 cm⁻¹ (63% O and 37% Si). The polar vibrations' mean frequency, weighted by what each adds and taken over inverse squares, is 313 cm⁻¹.", "Optical vibrations at Γ, without the longitudinal shift, run from 129 to 993 cm⁻¹, and number 33. The lowest one's kinetic energy is 100% O, and the highest one's 65% O and 35% Si. With the field that a long polar wave brings, the highest frequency in any direction is 1075 cm⁻¹, and that vibration's kinetic energy is 53% O and 46% Si."]}, "run_times": {"this_calculation": ["Our DFT code, PBEsol DFPT Γ-point phonons, permittivity and Born charges with their ground state (12 atoms, 4×4×4 k-mesh, 4×4×4 k-mesh for the field's response in a reduced basis): 69 s on 4 vCPUs (Intel Xeon)."]}}